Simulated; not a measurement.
{"formula": "NbSbO4", "space_group": "Pna2_1", "property": "point defect", "of": {"defect": "Sb vacancy"}, "method": {"name": "HSE06 supercell at one k-point, with the atoms held where r²SCAN left them after a search in PBEsol, and corrected for its size", "program": "VASP 6.6.1, with our DFT code for the band gap and the permittivities, and pydefect 0.10.1 for the correction"}, "notes": ["Charges from +1 to −3 were calculated, in a supercell of 96 atoms whose images lie 11.1 Å apart. There, at one mean-value k-point, away from Γ, VASP relaxed 43 defect structures with PBEsol, and then, with r²SCAN, the best at each charge that the defect held. A relaxation stops, often at its first step in the second functional, once it is predicted to gain under 4 meV more in the first or 8 meV in the second, and that gain is counted. One that runs out of steps may have up to 50 meV left. The size correction (after Kumagai and Oba) uses a static permittivity of 28 to 127 by axis.", "At a charge of −1 or above, the vacancy's holes can bond the anions around it in many ways. So further starting structures brought those anions together, or moved one towards the empty site. The most promising new structures, if any, were also relaxed in r²SCAN, and count where it finds them clearly lower. A still lower one isn't ruled out.", "Only the nearest neighbours are listed, so longer bonds may be left out.", "In such a compound of Nb, HSE06's gap may be too wide as well as too narrow, and the levels' depths err with it.", "The remaining notes are on the crystal's structure and ground state.", "The gap in r²SCAN is typically 20 to 30% too narrow, by our tests."], "caution": "Some of these results are doubtful; see the notes after them.", "values": {"host_band_gap_eV": 3.73, "stable_charges": null, "transition_levels": [{"charges": "+1/-1", "above_valence_band_eV": null, "below_conduction_band_eV": null}, {"charges": "-1/-3", "above_valence_band_eV": 1.04, "below_conduction_band_eV": 2.69}]}, "structure": {"cell": {"a": 5.567, "b": 4.93, "c": 11.915}, "sites": [["Nb", "4a", 0.1066, 0.014, 0], ["Sb", "4a", 0.0405, 0.4521, 0.253], ["O", "4a", 0.0768, 0.7025, 0.4361], ["O", "4a", 0.138, 0.2188, 0.5373], ["O", "4a", 0.1474, 0.8343, 0.8359], ["O", "4a", 0.1729, 0.1667, 0.1462]], "relaxed_in": "r²SCAN", "starting_structure": "a measured one from the Crystallography Open Database"}, "ground_state": {"method": "r²SCAN", "program": "our DFT code", "energy_above_hull_meV_per_atom": 0, "magnetic_order": "none"}, "notes_on_the_results": {"notes": ["VASP then ran HSE06 on four of the defect's structures and on the perfect cell, with the atoms held. Those are the states that were stable in r²SCAN or might become so, and the hybrid hasn't tested any other charge. The valence-band top is the perfect cell's highest level, moved by r²SCAN's step from its k-point to the true top, and the gap of 3.7 eV is HSE06's by our DFT code. These values leave out spin–orbit coupling, which narrows the ground state's gap by 0.02 eV.", "As the Fermi level rises through the gap, the defect's charge seems to go from +1 to −1, then −3. (+1/−1) isn't settled: at a charge of 0, its hole might trap itself in so polar a crystal, and no distortion that would trap it was calculated. Whatever that state's energy, the charges +1 and −1 cross 0.41 eV above the valence-band top and 3.31 eV below the conduction-band bottom, so the acceptor level is at least that deep. The charge of +1 may not be stable at all, since the state at a charge of 0 may lie lower. (−1/−3) lies 1.04 eV above the valence-band top and 2.69 eV below the conduction-band bottom. It takes more than one electron at once (negative U), and there the charge −2 lies 0.48 eV higher.", "Counting from the valence-band top, the study from r²SCAN's energies, in the same gap, has (+1/−1) unsettled at 0.36 eV; (−1/−3) at 0.97 eV.", "At a charge of −3, its 3 nearest O (at first 2.02 to 2.08 Å away) move about 0.15 Å outwards. At a charge of −1, its 3 nearest O (at first 2.02 to 2.08 Å away) move by up to 0.6 Å outwards. At a charge of +1, one O atom nearby moves 1.2 Å, and then has 1 O at 1.44 Å, while 2 other O atoms move 0.7 to 0.8 Å.", "At a charge of +1, HSE06 leaves a force of 0.9 eV/Å, net of any in the perfect cell, on an atom, so that state might gain up to some tenths of an eV by relaxing.", "The study in r²SCAN has these doubts, which the hybrid hasn't tested. With the Fermi level at the valence-band top, Nb on Sb's site and a distant vacancy of Nb together cost 2.1 eV less, so there this vacancy may turn into such a pair."], "on_the_method": {"known_error": "This sort of defect wasn't checked systematically, but donors' levels deeper than 0.1 eV were 0.3 eV from measured ones on average, and anion vacancies' 0.5 eV."}}, "run_times": {"this_property": ["Our DFT code, r²SCAN single point (24 atoms, 24 k-points): 15 s on 4 vCPUs (AMD EPYC).", "Our DFT code, HSE06 single point (24 atoms, 24 k-points): 84 s on 16 vCPUs (AMD EPYC).", "Our DFT code, HSE06 single point with band energies (24 atoms, 24 k-points, bands at 1 k-point): 95 s on 16 vCPUs (AMD EPYC).", "Our DFT code, r²SCAN single point with band energies (24 atoms, 64 k-points, bands at 4 k-points): 27 s on 4 vCPUs (AMD EPYC).", "Our DFT code, r²SCAN DFPT Γ-point phonons, permittivity and Born charges with their ground state (24 atoms, 24 k-points, further k-points of its own for the field's response): 3.2 min on 16 vCPUs (Intel Xeon).", "Our DFT code, r²SCAN DFPT Γ-point phonons with their ground state (24 atoms, 120 k-points): 7.3 min on 16 vCPUs (Intel Xeon).", "pydefect, finite-size charge corrections, 58 runs: 2 to 9 s each on 4 vCPUs, summing to 2.8 min.", "Its runs, timed or not, include those on the perfect crystal, and the semilocal search for the defect's structures."]}}